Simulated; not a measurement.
{"material": "amorphous Ti₀.₈Nd₀.₂O₁.₉ on GaP", "family": "amorphous insulators on silicon, germanium and other cubic channels", "design": {"channel": "GaP", "host": "Ti", "guest": "Nd", "share": 0.2, "nitrogen": 0}, "what": "one periodic stack of amorphous Ti₀.₈Nd₀.₂O₁.₉ and GaP(001), with two interfaces", "formula": "Ga48Nd8Ti32O88P40", "method": "A stack is periodic, with two abrupt interfaces on GaP(001), and has no native oxide, interlayer, hydrogen or fixed charge. Both of the channel's faces end in Ga. The insulator has just enough extra anions to take the electrons of the faces' cut bonds. The insulator was melted and quenched between the faces by the learned potential PET-MAD, with every mass set to 25 u, under restraints that keep the channel whole, its back bonds free of anions, the anions apart and the film unpolarised. Then r²SCAN relaxed it for up to about eight steps at one k-point, with the channel's inner planes held, and lined up the two sides by the potentials at their atoms. The insulator's edges are medians over 6 cells of the glass alone, which PET-MAD quenched and r²SCAN relaxed. They are from PBE0 with 1/ε∞ of exact exchange, in one snapshot of PET-MAD's zero-point and 300 K vibrations. The channel's edges are HSE06's at r²SCAN's lattice, with the valence edge raised as spin–orbit coupling raises r²SCAN's. The code is our DFT code, but for the channel's lattice and spin–orbit shift and the glass's ε∞, which are VASP's.", "check_against_measurements": {"summary": "This method failed its check, against internal photoemission from one group on 12 channels and photoemission from seven groups on silicon. Between channels, a change in the insulator's conduction edge over the channel's valence edge was 0.68 eV off (root mean square), where 0.5 was allowed and predicting no change gives 0.70. A change of insulator was 0.69 eV off for electrons, against 0.64, and 0.87 for holes, against 0.92. Without silica, both were about twice as far off as predicting no change. Against internal photoemission, the conduction edges of insulators other than silica lay 0.5 eV too low on silicon, on average, and 0.5 eV too high on germanium. Barriers for holes were 0.7 eV too high on average, and Al₂O₃'s and HfO₂'s on silicon 0.9 to 2.3 eV too high. Nine of the alloy channels weren't compared, SiGe among them. The channel's gap, which the barrier for electrons subtracts, is unchecked, as are the density, the permittivity and the bonds.", "properties": {}}, "known_limit": "Where our DFT code holds a lanthanide's 4f shell in the core, it uses pslibrary's PAW files with an added f projector. That projector was set by agreement with VASP, so a repeat in VASP isn't wholly independent.", "caveats": ["The potential feels no long-range field, and it sets where the ions near the interface end up, and so the interface's dipole. Melting eight pairs again in r²SCAN moved their mean barriers by up to 0.7 eV, and the standard errors leave that out.", "A stack has a gap if r²SCAN gives it over 0.3 eV at its one k-point. The others are averaged in, and the mean is unsound if they are the majority.", "The learned potential treated Nd as La. DFT has Nd with its 4f shell in the core, so the edges leave out any 4f levels.", "By our own rule, a cell is partly crystallised if its cations' strongest Bragg peak is over half a perfect crystal's. Glassy ones have 0.15 to 0.4 of it, and some lie between.", "The hybrid's gaps of these glasses can miss those of real films by about 2 eV either way. Silica's is 9.9 eV against a measured 8.9 (Afanas'ev and Stesmans, 2000)."], "this_stack": {"electron_barrier_ev": 0.573, "hole_barrier_ev": 1.96, "r2scan_gap_at_one_k_point_ev": 1.514}, "mean_of_all_stacks": {"electron_barrier_ev": 0.307, "hole_barrier_ev": 2.226, "percent_with_a_gap": 100.0}, "partly_crystallised": false, "strongest_bragg_peak_of_the_cations": 0.349, "mean_atom_of_the_channel_faces": {"bonds_to_insulator_anions": 2.125, "bonds_to_insulator_cations": 0.125, "bonds_along_the_face": 0.0, "share_with_under_four_bonds": 0.0}, "largest_force_left_ev_angstrom": 0.148, "quench_ps": 13.8, "structure_from_learned_potential": {"lattice_angstrom": [[10.9, 0.0, 0.0], [0.0, 10.9, 0.0], [0.0, 0.0, 29.706]], "sites_fractional": [["Ga", 0.9611, 0.9772, 0.4608], ["Ga", 0.2503, 0.2713, 0.4621], ["Ga", 0.0142, 0.5265, 0.4558], ["Ga", 0.2282, 0.7386, 0.464], ["Ga", 0.5258, 0.0122, 0.4536], ["Ga", 0.7362, 0.234, 0.4654], ["Ga", 0.4793, 0.4907, 0.4708], ["Ga", 0.7679, 0.7425, 0.4581], ["P", 0.1226, 0.3784, 0.4125], ["P", 0.372, 0.129, 0.416], ["P", 0.1191, 0.879, 0.4176], ["P", 0.3727, 0.6277, 0.4168], ["P", 0.6229, 0.3781, 0.417], ["P", 0.8686, 0.1261, 0.4146], ["P", 0.6354, 0.8691, 0.4119], ["P", 0.8802, 0.6268, 0.4082], ["Ga", 0.9984, 0.2489, 0.3679], ["Ga", 0.2491, 0.0014, 0.3694], ["Ga", 0.0045, 0.7564, 0.3661], ["Ga", 0.2532, 0.5037, 0.3678], ["Ga", 0.5018, 0.2536, 0.3688], ["Ga", 0.7516, 0.0007, 0.366], ["Ga", 0.4982, 0.7475, 0.3685], ["Ga", 0.746, 0.4952, 0.3677], ["P", 0.125, 0.125, 0.3211], ["P", 0.375, 0.375, 0.3211], ["P", 0.125, 0.625, 0.3211], ["P", 0.375, 0.875, 0.3211], ["P", 0.625, 0.125, 0.3211], ["P", 0.875, 0.375, 0.3211], ["P", 0.625, 0.625, 0.3211], ["P", 0.875, 0.875, 0.3211], ["Ga", 0.0, 0.0, 0.2752], ["Ga", 0.25, 0.25, 0.2752], ["Ga", 0.0, 0.5, 0.2752], ["Ga", 0.25, 0.75, 0.2752], ["Ga", 0.5, 0.0, 0.2752], ["Ga", 0.75, 0.25, 0.2752], ["Ga", 0.5, 0.5, 0.2752], ["Ga", 0.75, 0.75, 0.2752], ["P", 0.125, 0.375, 0.2293], ["P", 0.375, 0.125, 0.2293], ["P", 0.125, 0.875, 0.2293], ["P", 0.375, 0.625, 0.2293], ["P", 0.625, 0.375, 0.2293], ["P", 0.875, 0.125, 0.2293], ["P", 0.625, 0.875, 0.2293], ["P", 0.875, 0.625, 0.2293], ["Ga", 0.0, 0.25, 0.1835], ["Ga", 0.25, 0.0, 0.1835], ["Ga", 0.0, 0.75, 0.1835], ["Ga", 0.25, 0.5, 0.1835], ["Ga", 0.5, 0.25, 0.1835], ["Ga", 0.75, 0.0, 0.1835], ["Ga", 0.5, 0.75, 0.1835], ["Ga", 0.75, 0.5, 0.1835], ["P", 0.125, 0.125, 0.1376], ["P", 0.375, 0.375, 0.1376], ["P", 0.125, 0.625, 0.1376], ["P", 0.375, 0.875, 0.1376], ["P", 0.625, 0.125, 0.1376], ["P", 0.875, 0.375, 0.1376], ["P", 0.625, 0.625, 0.1376], ["P", 0.875, 0.875, 0.1376], ["Ga", 0.0008, 0.9963, 0.0899], ["Ga", 0.2469, 0.2527, 0.0919], ["Ga", 0.9969, 0.4993, 0.0907], ["Ga", 0.2511, 0.7496, 0.092], ["Ga", 0.4968, 0.001, 0.0924], ["Ga", 0.752, 0.2517, 0.0906], ["Ga", 0.5008, 0.4967, 0.0922], ["Ga", 0.7528, 0.7492, 0.0915], ["P", 0.1166, 0.3703, 0.0451], ["P", 0.3753, 0.1308, 0.0473], ["P", 0.1292, 0.8668, 0.0426], ["P", 0.3704, 0.6169, 0.048], ["P", 0.6254, 0.3778, 0.0439], ["P", 0.8765, 0.126, 0.0438], ["P", 0.6174, 0.8687, 0.048], ["P", 0.8774, 0.6264, 0.0423], ["Ga", 0.0148, 0.2346, 0.9951], ["Ga", 0.2411, 0.0179, 0.0038], ["Ga", 0.0257, 0.7215, 0.9947], ["Ga", 0.2484, 0.491, 0.0019], ["Ga", 0.4969, 0.2539, 0.9991], ["Ga", 0.7235, 0.0146, 0.008], ["Ga", 0.5016, 0.7318, 0.0035], ["Ga", 0.7281, 0.5231, 0.999], ["O", 0.5326, 0.1557, 0.8663], ["Ti", 0.9754, 0.32, 0.5418], ["O", 0.3643, 0.3832, 0.8503], ["O", 0.4872, 0.0399, 0.5778], ["O", 0.245, 0.2233, 0.7026], ["O", 0.7672, 0.502, 0.6795], ["O", 0.2053, 0.9464, 0.8729], ["Ti", 0.6737, 0.6014, 0.9097], ["Ti", 0.1602, 0.0832, 0.909], ["O", 0.5031, 0.7229, 0.8748], ["Ti", 0.1182, 0.8081, 0.8511], ["O", 0.2467, 0.7169, 0.883], ["Ti", 0.8686, 0.902, 0.9126], ["O", 0.5722, 0.3512, 0.6893], ["Ti", 0.2117, 0.3019, 0.8401], ["O", 0.2461, 0.8277, 0.5181], ["Ti", 0.4797, 0.1079, 0.8121], ["O", 0.2751, 0.2228, 0.9032], ["Ti", 0.1871, 0.1633, 0.5635], ["Ti", 0.9263, 0.2136, 0.8908], ["Ti", 0.1348, 0.876, 0.6242], ["O", 0.0946, 0.1785, 0.8599], ["O", 0.9363, 0.052, 0.5163], ["Ti", 0.1486, 0.5749, 0.9029], ["O", 0.8427, 0.0992, 0.7918], ["Ti", 0.4014, 0.9034, 0.6965], ["O", 0.7507, 0.0231, 0.5906], ["O", 0.1168, 0.7282, 0.7137], ["O", 0.9315, 0.2314, 0.7243], ["O", 0.5793, 0.2113, 0.7845], ["O", 0.3883, 0.7796, 0.9616], ["O", 0.2845, 0.2736, 0.5882], ["Nd", 0.239, 0.5068, 0.5505], ["O", 0.3049, 0.1004, 0.5194], ["O", 0.9728, 0.2971, 0.9402], ["O", 0.3195, 0.5244, 0.9153], ["Nd", 0.4953, 0.2381, 0.5445], ["O", 0.2171, 0.9983, 0.5885], ["Ti", 0.3866, 0.3459, 0.9145], ["O", 0.2542, 0.9361, 0.7323], ["O", 0.9089, 0.4798, 0.5011], ["O", 0.8046, 0.2926, 0.5216], ["O", 0.0239, 0.6522, 0.8647], ["O", 0.136, 0.4361, 0.8715], ["O", 0.6017, 0.1123, 0.983], ["O", 0.7361, 0.7959, 0.811], ["O", 0.7613, 0.2532, 0.6437], ["O", 0.7712, 0.4983, 0.9395], ["Ti", 0.8437, 0.9371, 0.8045], ["Ti", 0.2041, 0.6306, 0.6637], ["Nd", 0.9095, 0.0895, 0.645], ["O", 0.6844, 0.6416, 0.4993], ["O", 0.3183, 0.1644, 0.8018], ["O", 0.0281, 0.4437, 0.5752], ["Ti", 0.369, 0.8639, 0.9127], ["O", 0.4386, 0.616, 0.5157], ["Nd", 0.1047, 0.5564, 0.7645], ["O", 0.6141, 0.1279, 0.4864], ["O", 0.8987, 0.2943, 0.8382], ["O", 0.5961, 0.4161, 0.5125], ["O", 0.7538, 0.4914, 0.5855], ["O", 0.2951, 0.9922, 0.9449], ["O", 0.6123, 0.6361, 0.9726], ["O", 0.0257, 0.1982, 0.5848], ["O", 0.7953, 0.779, 0.6364], ["Ti", 0.7169, 0.8392, 0.6833], ["O", 0.8919, 0.6048, 0.7801], ["O", 0.5211, 0.9409, 0.9065], ["Ti", 0.0919, 0.8791, 0.7355], ["O", 0.1211, 0.3345, 0.7881], ["O", 0.1278, 0.1194, 0.9745], ["O", 0.4331, 0.0577, 0.7199], ["O", 0.3575, 0.3747, 0.4938], ["Nd", 0.6838, 0.3406, 0.839], ["O", 0.1384, 0.6067, 0.4875], ["Ti", 0.6682, 0.3856, 0.64], ["O", 0.2957, 0.5374, 0.6239], ["Ti", 0.2646, 0.1108, 0.7436], ["O", 0.3144, 0.5583, 0.7144], ["O", 0.9342, 0.8807, 0.7591], ["O", 0.3495, 0.6041, 0.8066], ["Ti", 0.3439, 0.9396, 0.5431], ["O", 0.1054, 0.7076, 0.617], ["O", 0.7703, 0.9974, 0.6958], ["Nd", 0.9105, 0.5968, 0.6298], ["O", 0.5213, 0.9424, 0.8142], ["O", 0.7554, 0.9728, 0.9492], ["O", 0.8716, 0.846, 0.4892], ["O", 0.5464, 0.4917, 0.8857], ["O", 0.5238, 0.2682, 0.9362], ["O", 0.7556, 0.7519, 0.8962], ["Ti", 0.9877, 0.2036, 0.778], ["O", 0.4548, 0.7838, 0.7329], ["Ti", 0.5379, 0.7536, 0.524], ["Ti", 0.6152, 0.8606, 0.8551], ["O", 0.5724, 0.5524, 0.7564], ["O", 0.5593, 0.8904, 0.6561], ["O", 0.352, 0.3715, 0.9779], ["O", 0.9763, 0.0464, 0.9099], ["O", 0.2849, 0.8282, 0.6541], ["O", 0.7579, 0.5526, 0.8527], ["O", 0.9764, 0.9114, 0.5894], ["O", 0.085, 0.5248, 0.6794], ["Ti", 0.8541, 0.9364, 0.5493], ["O", 0.6805, 0.8409, 0.5482], ["O", 0.5291, 0.3615, 0.6054], ["O", 0.7347, 0.9783, 0.8654], ["O", 0.1251, 0.5911, 0.9671], ["O", 0.7542, 0.2001, 0.9031], ["O", 0.7545, 0.3957, 0.7661], ["Ti", 0.8547, 0.6737, 0.8349], ["O", 0.0967, 0.0775, 0.7644], ["O", 0.9459, 0.865, 0.8496], ["O", 0.4659, 0.8933, 0.4943], ["O", 0.7307, 0.7187, 0.7229], ["O", 0.969, 0.8087, 0.9463], ["O", 0.4599, 0.8118, 0.5736], ["Nd", 0.3688, 0.3591, 0.6645], ["Ti", 0.5996, 0.931, 0.5952], ["Ti", 0.4084, 0.5809, 0.8654], ["O", 0.1419, 0.7841, 0.7947], ["Ti", 0.7451, 0.4818, 0.5251], ["O", 0.0639, 0.9449, 0.6736], ["Ti", 0.6243, 0.1026, 0.918], ["Ti", 0.7391, 0.5455, 0.7393], ["O", 0.1269, 0.2753, 0.5125], ["Ti", 0.4289, 0.6277, 0.7526], ["Nd", 0.7082, 0.2024, 0.7246]]}, "structure_after_r2scan": {"lattice_angstrom": [[10.9, 0.0, 0.0], [0.0, 10.9, 0.0], [0.0, 0.0, 29.706]], "sites_fractional": [["Ga", 0.9595, 0.978, 0.46], ["Ga", 0.2615, 0.2549, 0.4648], ["Ga", 0.016, 0.5236, 0.4565], ["Ga", 0.227, 0.7374, 0.4634], ["Ga", 0.5291, 0.0163, 0.4529], ["Ga", 0.7365, 0.2375, 0.4657], ["Ga", 0.4795, 0.4939, 0.4715], ["Ga", 0.7658, 0.7429, 0.4579], ["P", 0.1261, 0.3705, 0.4155], ["P", 0.3773, 0.1272, 0.4135], ["P", 0.118, 0.8786, 0.4173], ["P", 0.3723, 0.6273, 0.4169], ["P", 0.6227, 0.38, 0.417], ["P", 0.8671, 0.1272, 0.4144], ["P", 0.636, 0.8701, 0.4117], ["P", 0.8811, 0.6255, 0.4087], ["Ga", 0.9996, 0.2495, 0.3683], ["Ga", 0.2489, 0.0003, 0.3689], ["Ga", 0.0036, 0.7557, 0.3661], ["Ga", 0.2511, 0.5001, 0.3689], ["Ga", 0.5041, 0.2549, 0.3681], ["Ga", 0.7519, 0.0011, 0.3658], ["Ga", 0.4979, 0.7478, 0.3685], ["Ga", 0.7466, 0.4957, 0.3677], ["P", 0.125, 0.125, 0.3211], ["P", 0.375, 0.375, 0.3211], ["P", 0.125, 0.625, 0.3211], ["P", 0.375, 0.875, 0.3211], ["P", 0.625, 0.125, 0.3211], ["P", 0.875, 0.375, 0.3211], ["P", 0.625, 0.625, 0.3211], ["P", 0.875, 0.875, 0.3211], ["Ga", 0.0, 0.0, 0.2752], ["Ga", 0.25, 0.25, 0.2752], ["Ga", 0.0, 0.5, 0.2752], ["Ga", 0.25, 0.75, 0.2752], ["Ga", 0.5, 0.0, 0.2752], ["Ga", 0.75, 0.25, 0.2752], ["Ga", 0.5, 0.5, 0.2752], ["Ga", 0.75, 0.75, 0.2752], ["P", 0.125, 0.375, 0.2293], ["P", 0.375, 0.125, 0.2293], ["P", 0.125, 0.875, 0.2293], ["P", 0.375, 0.625, 0.2293], ["P", 0.625, 0.375, 0.2293], ["P", 0.875, 0.125, 0.2293], ["P", 0.625, 0.875, 0.2293], ["P", 0.875, 0.625, 0.2293], ["Ga", 0.0, 0.25, 0.1835], ["Ga", 0.25, 0.0, 0.1835], ["Ga", 0.0, 0.75, 0.1835], ["Ga", 0.25, 0.5, 0.1835], ["Ga", 0.5, 0.25, 0.1835], ["Ga", 0.75, 0.0, 0.1835], ["Ga", 0.5, 0.75, 0.1835], ["Ga", 0.75, 0.5, 0.1835], ["P", 0.125, 0.125, 0.1376], ["P", 0.375, 0.375, 0.1376], ["P", 0.125, 0.625, 0.1376], ["P", 0.375, 0.875, 0.1376], ["P", 0.625, 0.125, 0.1376], ["P", 0.875, 0.375, 0.1376], ["P", 0.625, 0.625, 0.1376], ["P", 0.875, 0.875, 0.1376], ["Ga", 0.0014, 0.9964, 0.0893], ["Ga", 0.2498, 0.2513, 0.0907], ["Ga", 0.9938, 0.5022, 0.0922], ["Ga", 0.2533, 0.7489, 0.0915], ["Ga", 0.4959, 0.0023, 0.0912], ["Ga", 0.7551, 0.249, 0.0907], ["Ga", 0.5015, 0.4946, 0.0919], ["Ga", 0.7528, 0.751, 0.0912], ["P", 0.1097, 0.3698, 0.048], ["P", 0.3799, 0.1328, 0.0424], ["P", 0.1334, 0.87, 0.0418], ["P", 0.3728, 0.6153, 0.0468], ["P", 0.6308, 0.3754, 0.044], ["P", 0.8783, 0.1255, 0.0421], ["P", 0.6192, 0.8707, 0.0466], ["P", 0.8811, 0.6313, 0.0423], ["Ga", 0.0224, 0.2342, 0.9938], ["Ga", 0.2452, 0.015, 0.9986], ["Ga", 0.0283, 0.7298, 0.9935], ["Ga", 0.2276, 0.5015, 0.0055], ["Ga", 0.5222, 0.2427, 0.9953], ["Ga", 0.7248, 0.0157, 0.0046], ["Ga", 0.5144, 0.7234, 0.0031], ["Ga", 0.7377, 0.5194, 1.0], ["O", 0.5452, 0.1533, 0.8645], ["Ti", 0.9709, 0.3329, 0.5454], ["O", 0.3796, 0.3913, 0.8508], ["O", 0.4842, 0.0493, 0.5737], ["O", 0.267, 0.2278, 0.7002], ["O", 0.7691, 0.5139, 0.6795], ["O", 0.1971, 0.9671, 0.8617], ["Ti", 0.7032, 0.596, 0.9101], ["Ti", 0.1669, 0.0875, 0.9047], ["O", 0.4883, 0.7353, 0.864], ["Ti", 0.1269, 0.8204, 0.8475], ["O", 0.2417, 0.7415, 0.8863], ["Ti", 0.8805, 0.903, 0.91], ["O", 0.5807, 0.3556, 0.6893], ["Ti", 0.2263, 0.3043, 0.8389], ["O", 0.245, 0.8362, 0.5154], ["Ti", 0.4906, 0.1142, 0.8063], ["O", 0.2854, 0.2124, 0.8987], ["Ti", 0.1835, 0.175, 0.5637], ["Ti", 0.933, 0.2204, 0.8895], ["Ti", 0.1442, 0.8839, 0.6241], ["O", 0.0964, 0.1933, 0.8567], ["O", 0.9314, 0.0574, 0.5149], ["Ti", 0.1621, 0.5848, 0.9024], ["O", 0.8506, 0.1023, 0.7918], ["Ti", 0.4072, 0.9187, 0.6984], ["O", 0.7472, 0.0269, 0.5888], ["O", 0.1292, 0.7302, 0.7111], ["O", 0.936, 0.2658, 0.7324], ["O", 0.5936, 0.2213, 0.784], ["O", 0.4091, 0.7769, 0.9598], ["O", 0.2896, 0.28, 0.5882], ["Nd", 0.233, 0.4954, 0.5483], ["O", 0.2928, 0.1222, 0.514], ["O", 0.9779, 0.2985, 0.9394], ["O", 0.3411, 0.5493, 0.9114], ["Nd", 0.4909, 0.2466, 0.5426], ["O", 0.2144, 0.0095, 0.5835], ["Ti", 0.3625, 0.3588, 0.919], ["O", 0.2522, 0.9548, 0.7284], ["O", 0.9068, 0.4892, 0.5025], ["O", 0.8046, 0.2993, 0.5211], ["O", 0.0457, 0.6459, 0.855], ["O", 0.1604, 0.4342, 0.8803], ["O", 0.6127, 0.1123, 0.9722], ["O", 0.7439, 0.7956, 0.8104], ["O", 0.7765, 0.2595, 0.6457], ["O", 0.7941, 0.4925, 0.9421], ["Ti", 0.8491, 0.9395, 0.8023], ["Ti", 0.1931, 0.6162, 0.6632], ["Nd", 0.9037, 0.0797, 0.6397], ["O", 0.6803, 0.6448, 0.4992], ["O", 0.3288, 0.1804, 0.8021], ["O", 0.0261, 0.4598, 0.5777], ["Ti", 0.3811, 0.8507, 0.9104], ["O", 0.4341, 0.6195, 0.5164], ["Nd", 0.1117, 0.5714, 0.7689], ["O", 0.6101, 0.1358, 0.4865], ["O", 0.9022, 0.3043, 0.836], ["O", 0.5946, 0.4197, 0.5133], ["O", 0.7583, 0.4968, 0.586], ["O", 0.2872, 0.9752, 0.9392], ["O", 0.6261, 0.631, 0.9713], ["O", 0.0236, 0.2065, 0.5866], ["O", 0.8055, 0.7921, 0.6397], ["Ti", 0.7191, 0.8537, 0.6842], ["O", 0.8976, 0.6146, 0.7767], ["O", 0.5326, 0.9342, 0.9022], ["Ti", 0.099, 0.8804, 0.7327], ["O", 0.1342, 0.3576, 0.7913], ["O", 0.1336, 0.1204, 0.9712], ["O", 0.444, 0.0585, 0.7327], ["O", 0.3589, 0.3745, 0.4941], ["Nd", 0.689, 0.3439, 0.8405], ["O", 0.1403, 0.6056, 0.4878], ["Ti", 0.6764, 0.3872, 0.6403], ["O", 0.2874, 0.5311, 0.6216], ["Ti", 0.2652, 0.1238, 0.7448], ["O", 0.3116, 0.5496, 0.7111], ["O", 0.9418, 0.8881, 0.7565], ["O", 0.3353, 0.6008, 0.8035], ["Ti", 0.3409, 0.9465, 0.5405], ["O", 0.1087, 0.7159, 0.6192], ["O", 0.773, 0.0136, 0.6965], ["Nd", 0.9105, 0.6041, 0.629], ["O", 0.5402, 0.9499, 0.8096], ["O", 0.7695, 0.9615, 0.9489], ["O", 0.8696, 0.8478, 0.4885], ["O", 0.5772, 0.5114, 0.8768], ["O", 0.509, 0.3165, 0.9399], ["O", 0.7678, 0.7486, 0.8947], ["Ti", 0.9921, 0.2216, 0.784], ["O", 0.4394, 0.786, 0.7306], ["Ti", 0.5315, 0.7574, 0.5239], ["Ti", 0.613, 0.8526, 0.8499], ["O", 0.5658, 0.5652, 0.7552], ["O", 0.5616, 0.9042, 0.6558], ["O", 0.2881, 0.3784, 0.9717], ["O", 0.9793, 0.0517, 0.9052], ["O", 0.2944, 0.8682, 0.6509], ["O", 0.7946, 0.5437, 0.8552], ["O", 0.9746, 0.9182, 0.5869], ["O", 0.0687, 0.524, 0.6782], ["Ti", 0.8529, 0.9396, 0.5473], ["O", 0.6737, 0.8421, 0.5491], ["O", 0.5392, 0.3562, 0.605], ["O", 0.7425, 0.977, 0.8651], ["O", 0.1278, 0.602, 0.9661], ["O", 0.7625, 0.2037, 0.8993], ["O", 0.7465, 0.4146, 0.7679], ["Ti", 0.8709, 0.6739, 0.8339], ["O", 0.1039, 0.1005, 0.7651], ["O", 0.9525, 0.8617, 0.8466], ["O", 0.4652, 0.8982, 0.4932], ["O", 0.7192, 0.7338, 0.724], ["O", 0.9841, 0.8088, 0.9417], ["O", 0.4501, 0.823, 0.5724], ["Nd", 0.3792, 0.3663, 0.6607], ["Ti", 0.5931, 0.939, 0.5936], ["Ti", 0.4247, 0.5677, 0.8589], ["O", 0.1535, 0.7931, 0.7903], ["Ti", 0.7436, 0.4873, 0.5253], ["O", 0.0622, 0.9506, 0.6717], ["Ti", 0.6471, 0.08, 0.907], ["Ti", 0.7391, 0.5589, 0.739], ["O", 0.1215, 0.299, 0.5172], ["Ti", 0.419, 0.6279, 0.7503], ["Nd", 0.7293, 0.2209, 0.7257]]}, "definitions": "The barrier for holes is the channel's valence edge less the insulator's, and that for electrons is the insulator's conduction edge less the channel's. By our own rule, the glass's valence edge passes over one filled level for every 20 anions, which in oxides usually puts it 0.2 to 0.7 eV under the highest, and with nitrogen can put it further. Its conduction edge passes over up to as many empty levels that are spread over fewer than ten atoms.", "run_times": ["r²SCAN and HSE06 on the channel's crystal in our DFT code (8 atoms): 15 s on 16 vCPUs (AMD EPYC).", "melt, quench and vibrations of the glass with PET-MAD, 6 runs (116 atoms): 944 to 1,471 s each on 4 vCPUs (Intel Xeon).", "r²SCAN relaxation of the glass in our DFT code, 6 runs (116 atoms): 334 to 1,720 s each on 16 vCPUs (AMD EPYC, Intel Xeon).", "levels of the glass in our DFT code, once with HSE06 and twice with dielectric-dependent PBE0, 6 runs (116 atoms): 330 to 519 s each on 16 vCPUs (AMD EPYC).", "melt and quench of the insulator on the channel with PET-MAD, 10 runs (216 atoms): 492 to 1,669 s each on 16 vCPUs (AMD EPYC, Intel Xeon).", "r²SCAN relaxation of the stack in our DFT code, 10 runs (216 atoms): 190 to 323 s each on 16 vCPUs (AMD EPYC, Intel Xeon)."]}